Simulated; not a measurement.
{"series": "Ions by the loss of C2H4 from Al(C2H4)X3, in the gas", "what_changes": "the ligand X", "about": "These values are gathered from the members' own records, and the series may have further members that aren't given here. A pair of members is compared in the methods that have both. The methods disagree on it if two put it in opposite orders, each by more than any stated margin, and it's otherwise too close to tell if one is within that margin. Signs are counted likewise. A percentage is null where the mean size is within the margin. Agreement between methods doesn't show that they're right.", "quantities": [{"quantity": "the threshold at 0 K of dissociative ionisation, in eV", "methods_and_checks": ["A threshold is the least energy that an electron has to bring for the parts at rest, with no barrier or resonance calculated, and a negative one means that the step gives out energy. Single points in PySCF, in a triple-zeta basis with diffuse functions (quadruple zeta for CCSD(T)), on ωB97X-D3(BJ) structures, with a shared spin–orbit shift and, unless the value is vertical, zero-point energy. A member may never have been made. Each ion has the lowest form that any start reached. Other isomers weren't searched for, and may lie lower. The check that follows covers only the members that are marked as within it. On 16 measured thresholds of dissociative ionisation (of halomethanes, three hydrides and three carbonyls), ωB97M-V is off by a mean of 0.25 eV (2.1%), which passes the limit of 3% that was set beforehand, as do its trends."], "members": [{"member": "e⁻ + AlH3(C2H4) → AlH3⁺ + C2H4 + 2 e⁻ (X = H)", "ωB97M-V": 10.81, "PBE0-D3(BJ)": 10.72, "r²SCAN-D4": 10.67, "B2GP-PLYP-D3(BJ)": 10.72, "CCSD(T)": 10.85}, {"member": "e⁻ + AlMe3(C2H4) → AlMe3⁺ + C2H4 + 2 e⁻ (X = Me)", "ωB97M-V": 9.2, "PBE0-D3(BJ)": 9.08, "r²SCAN-D4": 8.99, "B2GP-PLYP-D3(BJ)": 9.12, "CCSD(T)": 9.26}, {"member": "e⁻ + AlF3(C2H4) → AlF3⁺ + C2H4 + 2 e⁻ (X = F)", "ωB97M-V": 14.87, "PBE0-D3(BJ)": 14.7, "r²SCAN-D4": 14.52, "B2GP-PLYP-D3(BJ)": 15.06, "CCSD(T)": 15.22}, {"member": "e⁻ + AlCl3(C2H4) → AlCl3⁺ + C2H4 + 2 e⁻ (X = Cl)", "ωB97M-V": 11.96, "PBE0-D3(BJ)": 11.81, "r²SCAN-D4": 11.7, "B2GP-PLYP-D3(BJ)": 11.93, "CCSD(T)": 12.04}, {"member": "e⁻ + AlBr3(C2H4) → AlBr3⁺ + C2H4 + 2 e⁻ (X = Br)", "ωB97M-V": 10.97, "PBE0-D3(BJ)": 10.84, "r²SCAN-D4": 10.76, "B2GP-PLYP-D3(BJ)": 10.91, "CCSD(T)": 11.02}], "agreement": {"margin": 0.05, "all methods": {"on_each_member's_sign": {"agree": 5, "disagree": 0}, "on_each_pair's_order": {"agree": 10, "disagree": 0}}, "PBE0-D3(BJ) against ωB97M-V": {"on_each_member's_sign": {"agree": 5, "disagree": 0}, "on_each_pair's_order": {"agree": 10, "disagree": 0}, "mean_difference": -0.132, "mean_absolute_difference_as_percent_of_the_mean_size": 1.1, "mean_absolute_difference_in_changes_between_members_as_percent_of_their_mean_size": 1.5}, "r²SCAN-D4 against ωB97M-V": {"on_each_member's_sign": {"agree": 5, "disagree": 0}, "on_each_pair's_order": {"agree": 10, "disagree": 0}, "mean_difference": -0.234, "mean_absolute_difference_as_percent_of_the_mean_size": 2.0, "mean_absolute_difference_in_changes_between_members_as_percent_of_their_mean_size": 3.8}, "B2GP-PLYP-D3(BJ) against ωB97M-V": {"on_each_member's_sign": {"agree": 5, "disagree": 0}, "on_each_pair's_order": {"agree": 10, "disagree": 0}, "mean_difference": -0.014, "mean_absolute_difference_as_percent_of_the_mean_size": 0.8, "mean_absolute_difference_in_changes_between_members_as_percent_of_their_mean_size": 4.9}, "CCSD(T) against ωB97M-V": {"on_each_member's_sign": {"agree": 5, "disagree": 0}, "on_each_pair's_order": {"agree": 10, "disagree": 0}, "mean_difference": 0.116, "mean_absolute_difference_as_percent_of_the_mean_size": 1.0, "mean_absolute_difference_in_changes_between_members_as_percent_of_their_mean_size": 5.2}}}, {"quantity": "the threshold at 0 K of dissociative attachment, with the electron on what remains, in eV", "methods_and_checks": ["A threshold is the least energy that an electron has to bring for the parts at rest, with no barrier or resonance calculated, and a negative one means that the step gives out energy. Single points in PySCF, in a triple-zeta basis with diffuse functions (quadruple zeta for CCSD(T)), on ωB97X-D3(BJ) structures, with a shared spin–orbit shift and, unless the value is vertical, zero-point energy. A member may never have been made. Each ion has the lowest form that any start reached. Other isomers weren't searched for, and may lie lower. Thresholds of attachment aren't checked against measurements."], "members": [{"member": "e⁻ + AlH3(C2H4) → AlH3⁻ + C2H4 (X = H)", "ωB97M-V": 0.18, "PBE0-D3(BJ)": 0.01, "r²SCAN-D4": -0.06, "B2GP-PLYP-D3(BJ)": 0.13, "CCSD(T)": 0.02}, {"member": "e⁻ + AlMe3(C2H4) → AlMe3⁻ + C2H4 (X = Me)", "ωB97M-V": 0.5, "PBE0-D3(BJ)": 0.33, "r²SCAN-D4": 0.28, "B2GP-PLYP-D3(BJ)": 0.4, "CCSD(T)": 0.31}, {"member": "e⁻ + AlF3(C2H4) → AlF3⁻ + C2H4 (X = F)", "ωB97M-V": -0.12, "PBE0-D3(BJ)": -0.33, "r²SCAN-D4": -0.31, "B2GP-PLYP-D3(BJ)": -0.25, "CCSD(T)": -0.27}, {"member": "e⁻ + AlCl3(C2H4) → AlCl3⁻ + C2H4 (X = Cl)", "ωB97M-V": -0.67, "PBE0-D3(BJ)": -0.84, "r²SCAN-D4": -0.89, "B2GP-PLYP-D3(BJ)": -0.78, "CCSD(T)": -0.82}, {"member": "e⁻ + AlBr3(C2H4) → AlBr3⁻ + C2H4 (X = Br)", "ωB97M-V": -0.9, "PBE0-D3(BJ)": -1.05, "r²SCAN-D4": -1.12, "B2GP-PLYP-D3(BJ)": -0.99, "CCSD(T)": -1.05}], "agreement": {"margin": 0.05, "all methods": {"on_each_member's_sign": {"agree": 4, "disagree": 1}, "on_each_pair's_order": {"agree": 10, "disagree": 0}}, "PBE0-D3(BJ) against ωB97M-V": {"on_each_member's_sign": {"agree": 4, "disagree": 0, "too_close_to_tell": 1}, "on_each_pair's_order": {"agree": 10, "disagree": 0}, "mean_difference": -0.174, "mean_absolute_difference_as_percent_of_the_mean_size": 36.7, "mean_absolute_difference_in_changes_between_members_as_percent_of_their_mean_size": 3.3}, "r²SCAN-D4 against ωB97M-V": {"on_each_member's_sign": {"agree": 4, "disagree": 1}, "on_each_pair's_order": {"agree": 10, "disagree": 0}, "mean_difference": -0.218, "mean_absolute_difference_as_percent_of_the_mean_size": 46.0, "mean_absolute_difference_in_changes_between_members_as_percent_of_their_mean_size": 2.7}, "B2GP-PLYP-D3(BJ) against ωB97M-V": {"on_each_member's_sign": {"agree": 5, "disagree": 0}, "on_each_pair's_order": {"agree": 10, "disagree": 0}, "mean_difference": -0.096, "mean_absolute_difference_as_percent_of_the_mean_size": 20.3, "mean_absolute_difference_in_changes_between_members_as_percent_of_their_mean_size": 4.9}, "CCSD(T) against ωB97M-V": {"on_each_member's_sign": {"agree": 4, "disagree": 0, "too_close_to_tell": 1}, "on_each_pair's_order": {"agree": 10, "disagree": 0}, "mean_difference": -0.16, "mean_absolute_difference_as_percent_of_the_mean_size": 33.8, "mean_absolute_difference_in_changes_between_members_as_percent_of_their_mean_size": 2.5}}}]}